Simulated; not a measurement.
{"formula": "Ba5Bi2OSe", "space_group": "P4/mmm", "property": "effective masses", "method": {"name": "r²SCAN+rVV10 without spin–orbit coupling or phonons, as the bare bands' conductivity masses, averaged over each edge's carriers at 300 K", "program": "The DFT code and BoltzTraP2 26.3.1", "known_error": "In our tests on two lead chalcogenides, of whose gaps spin–orbit coupling takes much, masses without it were about four times the measured ones or more."}, "notes": ["A carrier's mass is the harmonic mean over directions.", "The distance to the next band is the least at one k-point, among the states within 0.1 eV of the edge.", "The remaining notes are on the crystal's structure and ground state.", "The ground state's two gaps alone don't show whether spin–orbit coupling has inverted the bands.", "Without spin–orbit coupling, the gap in r²SCAN+rVV10 of a compound of Pb, Bi or Po can be far wider than the real one, as it is in PbTe and Bi₂Te₃.", "With spin–orbit coupling a gap in r²SCAN+rVV10 is usually too narrow, unless the bands are inverted, so it needn't be nearer the real one than the gap without."], "caution": "Some of these results are doubtful; see the notes after them.", "values": {"electron_mass_mₑ": 0.28, "electron_masses_by_direction_mₑ": {"in the ab plane": 0.21, "along c": 1.0}, "electron_density_of_states_mass_mₑ": 0.33, "effective_density_of_conduction_states_at_300_K_per_cm3": 4.7e+18, "conduction_bottom_at": "Γ", "distance_to_the_next_conduction_band_eV": 0.27, "hole_mass_mₑ": 0.31, "hole_masses_by_direction_mₑ": {"in the ab plane": 0.21, "along c": 3.2}, "hole_density_of_states_mass_mₑ": 0.75, "effective_density_of_valence_states_at_300_K_per_cm3": 1.6e+19, "valence_top_at": "Γ", "distance_to_the_next_valence_band_eV": 0.0}, "structure": {"cell": {"a": 5.183, "c": 12.556}, "sites": [["Ba", "1a", 0, 0, 0], ["Ba", "2e", 0, 0.5, 0.5], ["Ba", "2h", 0.5, 0.5, 0.2504], ["Bi", "2g", 0, 0, 0.2909], ["O", "1d", 0.5, 0.5, 0.5], ["Se", "1c", 0.5, 0.5, 0]], "relaxed_in": "r²SCAN+rVV10", "starting_structure": "a calculated one from the Alexandria database"}, "ground_state": {"method": "r²SCAN+rVV10", "program": "dft", "energy_above_hull_meV_per_atom": 53, "magnetic_order": "none"}, "notes_on_the_results": {"notes": ["Spin–orbit coupling, which is left out, takes much of HSE06's gap, so the real masses may be far from these, and even several times lighter.", "Two bands meet at the valence top, to within 5 meV.", "Spin–orbit coupling may invert these bands, which would make these masses false."]}, "run_times": {"this_property": ["r²SCAN+rVV10 single point with band energies (9 atoms, 72 k-points, bands at 30 k-points): 29 s on 4 vCPUs (Intel Xeon).", "r²SCAN+rVV10 single point with band energies, 5 runs (9 atoms, 72 k-points): from 7 s (bands at 91 k-points) to 34 s (bands at 189 k-points) on 16 vCPUs, summing to 96 s.", "BoltzTraP2, band interpolation and Boltzmann transport (9 atoms, 6 bands, 356 irreducible k-points): 10 s on 4 vCPUs (AMD EPYC).", "Together these used 28 vCPU-minutes."]}}